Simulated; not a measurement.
{"formula": "Si", "space_group": "Fd-3m", "property": "the optical frequencies, with the atoms that move in each", "method": {"name": "lattice dynamics at Γ, starting from the crystal as relaxed in PBEsol", "program": "our DFT code", "run_in": "PBEsol", "as_run": ["Our DFT code calculated the vibrations at Γ by perturbation theory in PBEsol, for the relaxed crystal."], "in_general": "The harmonic frequencies at the zone centre of the primitive cell are calculated in the ground state's own method and magnetic order, for a metal or an insulator. They leave out the longitudinal shift, anharmonicity and the rest of the zone, so they can't show that a crystal is stable. Against 15 or more crystals' measurements, r²SCAN's and HSE06's highest frequency was typically 2 or 3% off, more if soft. Our DFT code gives the force constants, or VASP the forces on displaced atoms, from which our own scripts take them. The scripts impose the crystal's symmetry and the acoustic sum rule, and find the modes."}, "notes": ["Our DFT code calculated the vibrations at Γ by perturbation theory in PBEsol, for the relaxed crystal."], "structure": {"origin_choice": 2, "cell": {"a": 5.434}, "sites": [["Si", "8a", 0.125, 0.125, 0.125]], "relaxed_in": "PBEsol", "starting_structure": "a measured one from the Crystallography Open Database"}, "values": {"lowest_optical_vibration_at_Γ_in_cm⁻¹": 509, "highest_vibration_at_Γ_without_the_longitudinal_shift_in_cm⁻¹": 509}, "notes_on_the_results": {"notes": ["Optical vibrations at Γ in cm⁻¹: 509 (×3).", "The root mean square of all the frequencies at Γ, with the three acoustic ones as zero, is 360 cm⁻¹."]}, "run_times": {"this_calculation": ["Our DFT code, PBEsol DFPT Γ-point phonons with their ground state (2 atoms, 7×7×7 k-mesh): 1 s on 4 vCPUs (Intel Xeon)."]}}